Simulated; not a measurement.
{"material": "Cu(111) on TaN(10−10) (tungsten carbide structure)", "family": "metal films on conducting carbides and nitrides", "design": {"metal": "Cu(111)", "substrate": "theta-TaN(10-10)"}, "interface": "Cu(111) on TaN(10−10) (tungsten carbide structure)", "metal_structure": "fcc", "model": "A clean film on a clean face, at 0 K. It is strained to a common cell with at least six of its atoms to a layer, and never to a smaller one or a multiple of that, even where the two lattices match, so it usually meets the face at many different sites. The work of adhesion is the work to part them, or twice the metal's surface energy if that is less. The contact angle follows from it by the Young–Dupré equation.", "method": "r²SCAN+rVV10 with PAW at 450 eV, in the DFT code. The learned potential PET-MAD searched for the face's reconstruction and the film's placing, and DFT relaxed the lowest that it found, with the ceramic's lower half held and the film's outer layers rigid. There is no dipole correction. Each material's crystal and surface energy, and an insulator's band edges, were calculated once beforehand, and aren't among this design's timed runs.", "check_against_measurements": {"summary": "The work of adhesion was compared with published wetting, mostly read at second hand (Samsonov 1980, Xiao 1996, Nicholas 1998, Frage 2002, and others). Nearly all is of liquid drops, whose works were divided by 0.78, the median ratio of the liquids' measured tensions to the calculated surface energies. Only six pairs on these crystals were scored, too few for a verdict. Changes between Ag, Cu, Co and Ni on TiN were 0.89 J/m² off, against 1.68 for predicting none. The one change of substrate was 2.7 J/m² off, against a single doubtful angle for Co on ZrN, so the least change is supported only for a change of metal. On TiN and TiC, Ag, Cu, Co and Sn came out 0.5 to 1.2 J/m² too high. Pairs that reacted in the laboratory or were disputed were left out, though some are allowed here, such as Co on TiC. The angle was not scored, and the height is unchecked. Those six are all on the rock salt structure. Two that were found later, Cu on Mo₂C and Ag on Ti₂SnC, were missed by 0.1 and 0.2 J/m². The second was calculated to wet fully, so its value is just twice silver's surface energy. The other structures are unchecked, as are films of Sb, Bi and compounds.", "properties": {"work of adhesion": {"bar": "missed, with an error in a change of 1.30 J/m² where at most 0.45 was allowed, on 4 independent changes where 8 were needed", "least_change_taken_as_resolved": "1.5 J/m²"}}}, "work_of_adhesion_J_per_m2": 2.1, "work_to_part_J_per_m2": 2.1, "work_to_part_before_sides_relax_J_per_m2": 2.3, "work_to_part_by_PET_MAD_J_per_m2": 1.3, "given_back_as_sides_relax_J_per_m2": {"film": 0.11, "ceramic": 0.08}, "contact_angle_degrees": 82, "metal_surface_energy_J_per_m2": 1.85, "ceramic_surface_energy_mean_of_both_faces_J_per_m2": 2.44, "first_layer_above_highest_ceramic_atom_angstrom": 1.91, "first_layer_to_nearest_ceramic_atom": {"Cu–Ta": {"least_angstrom": 2.82, "mean_angstrom": 2.9, "film_atoms": 15, "film_atoms_near_the_least": 15, "near_means_within_angstrom": 0.35}, "Cu–N": {"least_angstrom": 1.98, "mean_angstrom": 2.23, "film_atoms": 15, "film_atoms_near_the_least": 10, "near_means_within_angstrom": 0.35}}, "in_the_top_angstrom_of_a_cell_of_the_bare_face": "1 N and 1 Ta", "area_angstrom2": 84.4, "film_principal_strains": [0.0282, -0.0035], "angle_as_laid_between_film_shortest_in_plane_bond_and_face_shortest_repeat_degrees": 27.0, "k_mesh": [3, 3, 1], "crystals": ["TaN is indexed in P-6m2, with a = 2.930 Å, c = 2.880 Å, as DFT relaxed it. It started from the Crystallography Open Database's entry 1538016, which PET-MAD relaxed first."], "structure_relaxed_by_PET_MAD": {"cell_angstrom": [[-2.93, -8.64, 0.0], [8.789, -2.88, 0.0], [0.0, 0.0, 27.743]], "elements": ["Ta", "Ta", "Ta", "Ta", "Ta", "Ta", "Ta", "Ta", "Ta", "Ta", "N", "N", "N", "N", "N", "N", "N", "N", "N", "N", "Ta", "Ta", "Ta", "Ta", "Ta", "Ta", "Ta", "Ta", "Ta", "Ta", "N", "N", "N", "N", "N", "N", "N", "N", "N", "N", "Ta", "Ta", "Ta", "Ta", "Ta", "Ta", "Ta", "Ta", "Ta", "Ta", "N", "N", "N", "N", "N", "N", "N", "N", "N", "N", "Ta", "Ta", "Ta", "Ta", "Ta", "Ta", "Ta", "Ta", "Ta", "Ta", "N", "N", "N", "N", "N", "N", "N", "N", "N", "N", "Cu", "Cu", "Cu", "Cu", "Cu", "Cu", "Cu", "Cu", "Cu", "Cu", "Cu", "Cu", "Cu", "Cu", "Cu", "Cu", "Cu", "Cu", "Cu", "Cu", "Cu", "Cu", "Cu", "Cu", "Cu", "Cu", "Cu", "Cu", "Cu", "Cu", "Cu", "Cu", "Cu", "Cu", "Cu", "Cu", "Cu", "Cu", "Cu", "Cu", "Cu", "Cu", "Cu", "Cu", "Cu", "Cu", "Cu", "Cu", "Cu", "Cu", "Cu", "Cu", "Cu", "Cu", "Cu", "Cu", "Cu", "Cu", "Cu", "Cu"], "positions_angstrom": [[4.371, -10.097, 5.958], [4.371, -1.457, 5.958], [1.441, -1.457, 5.958], [4.371, -7.217, 5.958], [1.441, -7.217, 5.958], [-1.488, -7.217, 5.958], [4.371, -4.337, 5.958], [1.441, -4.337, 5.958], [7.301, -7.217, 5.958], [7.301, -4.337, 5.958], [5.835, -8.658, 5.5], [2.905, -8.658, 5.5], [-0.025, -8.658, 5.5], [5.835, -5.778, 5.5], [2.905, -5.778, 5.5], [-0.025, -5.778, 5.5], [5.835, -2.898, 5.5], [2.905, -2.898, 5.5], [-0.025, -2.898, 5.5], [8.764, -2.898, 5.5], [5.86, -8.641, 8.303], [2.93, -8.641, 8.303], [0.0, -8.641, 8.303], [5.86, -5.761, 8.303], [2.93, -5.761, 8.303], [0.0, -5.761, 8.303], [5.86, -2.881, 8.303], [2.93, -2.881, 8.303], [0.0, -2.881, 8.303], [0.0, -0.001, 8.303], [4.395, -7.2, 9.175], [1.465, -7.2, 9.175], [-1.465, -7.2, 9.175], [4.395, -4.32, 9.175], [1.465, -4.32, 9.175], [-1.465, -4.32, 9.175], [4.395, -1.44, 9.175], [1.465, -1.44, 9.175], [7.325, -4.32, 9.175], [4.395, -10.08, 9.175], [4.397, -8.64, 10.861], [1.468, -8.64, 10.862], [-1.462, -8.64, 10.86], [4.396, -5.761, 10.86], [1.466, -5.761, 10.86], [-1.463, -5.76, 10.859], [4.396, -2.88, 10.853], [1.466, -2.88, 10.856], [7.325, -5.76, 10.859], [7.327, -2.88, 10.857], [5.861, -7.204, 11.708], [2.933, -7.202, 11.716], [0.005, -7.201, 11.711], [5.861, -4.323, 11.704], [2.93, -4.325, 11.696], [0.001, -4.324, 11.698], [2.935, -10.08, 11.698], [2.934, -1.44, 11.706], [0.003, -1.442, 11.712], [5.865, -10.08, 11.701], [5.86, -8.64, 13.437], [2.93, -8.643, 13.446], [0.001, -8.644, 13.453], [5.862, -5.757, 13.449], [2.934, -5.759, 13.445], [0.004, -5.762, 13.438], [5.862, -2.88, 13.435], [2.928, -2.88, 13.434], [-0.001, -2.88, 13.444], [0.003, -0.001, 13.447], [4.402, -7.191, 14.18], [1.466, -7.211, 14.188], [-1.462, -7.214, 14.134], [4.37, -4.304, 14.121], [1.451, -4.306, 14.107], [-1.462, -4.309, 14.126], [4.424, -1.456, 14.126], [1.48, -1.448, 14.174], [7.315, -4.313, 14.172], [4.412, -10.094, 14.115], [4.619, -10.586, 16.052], [5.857, -12.966, 16.051], [8.309, -13.106, 16.041], [2.039, -10.413, 16.045], [4.501, -15.199, 16.04], [7.094, -15.366, 16.039], [9.673, -15.556, 16.034], [3.404, -12.843, 16.029], [3.108, -17.193, 16.323], [5.655, -17.371, 16.321], [8.178, -17.601, 16.229], [1.92, -14.993, 16.086], [7.214, -10.745, 16.052], [6.854, -19.609, 16.1], [0.58, -16.99, 16.244], [3.458, -9.869, 18.143], [4.653, -12.146, 18.099], [7.173, -12.332, 18.105], [9.703, -12.527, 18.101], [3.294, -14.262, 18.078], [5.843, -14.453, 18.068], [8.398, -14.636, 18.063], [2.14, -11.953, 18.074], [1.896, -16.352, 18.227], [4.453, -16.53, 18.232], [7.019, -16.72, 18.207], [0.771, -14.053, 18.14], [3.076, -18.722, 18.17], [5.617, -18.904, 18.18], [8.145, -19.066, 18.204], [2.281, -9.005, 20.187], [3.453, -11.309, 20.187], [5.992, -11.501, 20.187], [8.532, -11.693, 20.187], [2.086, -13.421, 20.187], [4.625, -13.613, 20.187], [7.164, -13.805, 20.187], [9.704, -13.997, 20.187], [0.719, -15.533, 20.187], [3.258, -15.725, 20.187], [5.797, -15.917, 20.187], [8.336, -16.109, 20.187], [1.891, -17.837, 20.187], [4.43, -18.029, 20.187], [6.969, -18.221, 20.187], [4.755, -10.669, 22.243], [5.927, -12.973, 22.243], [8.466, -13.165, 22.243], [2.216, -10.477, 22.243], [4.56, -15.085, 22.243], [7.099, -15.277, 22.243], [9.638, -15.469, 22.243], [3.388, -12.781, 22.243], [3.193, -17.197, 22.243], [5.732, -17.389, 22.243], [8.271, -17.581, 22.243], [2.021, -14.893, 22.243], [7.295, -10.861, 22.243], [6.904, -19.693, 22.243], [0.654, -17.005, 22.243]]}, "structure_relaxed_by_DFT": {"cell_angstrom": [[-2.93, -8.64, 0.0], [8.789, -2.88, 0.0], [0.0, 0.0, 27.743]], "elements": ["Ta", "Ta", "Ta", "Ta", "Ta", "Ta", "Ta", "Ta", "Ta", "Ta", "N", "N", "N", "N", "N", "N", "N", "N", "N", "N", "Ta", "Ta", "Ta", "Ta", "Ta", "Ta", "Ta", "Ta", "Ta", "Ta", "N", "N", "N", "N", "N", "N", "N", "N", "N", "N", "Ta", "Ta", "Ta", "Ta", "Ta", "Ta", "Ta", "Ta", "Ta", "Ta", "N", "N", "N", "N", "N", "N", "N", "N", "N", "N", "Ta", "Ta", "Ta", "Ta", "Ta", "Ta", "Ta", "Ta", "Ta", "Ta", "N", "N", "N", "N", "N", "N", "N", "N", "N", "N", "Cu", "Cu", "Cu", "Cu", "Cu", "Cu", "Cu", "Cu", "Cu", "Cu", "Cu", "Cu", "Cu", "Cu", "Cu", "Cu", "Cu", "Cu", "Cu", "Cu", "Cu", "Cu", "Cu", "Cu", "Cu", "Cu", "Cu", "Cu", "Cu", "Cu", "Cu", "Cu", "Cu", "Cu", "Cu", "Cu", "Cu", "Cu", "Cu", "Cu", "Cu", "Cu", "Cu", "Cu", "Cu", "Cu", "Cu", "Cu", "Cu", "Cu", "Cu", "Cu", "Cu", "Cu", "Cu", "Cu", "Cu", "Cu", "Cu", "Cu"], "positions_angstrom": [[4.371, -10.097, 5.958], [4.371, -1.457, 5.958], [1.441, -1.457, 5.958], [4.371, -7.217, 5.958], [1.441, -7.217, 5.958], [-1.488, -7.217, 5.958], [4.371, -4.337, 5.958], [1.441, -4.337, 5.958], [7.301, -7.217, 5.958], [7.301, -4.337, 5.958], [5.835, -8.658, 5.5], [2.905, -8.658, 5.5], [-0.025, -8.658, 5.5], [5.835, -5.778, 5.5], [2.905, -5.778, 5.5], [-0.025, -5.778, 5.5], [5.835, -2.898, 5.5], [2.905, -2.898, 5.5], [-0.025, -2.898, 5.5], [8.764, -2.898, 5.5], [5.86, -8.641, 8.303], [2.93, -8.641, 8.303], [0.0, -8.641, 8.303], [5.86, -5.761, 8.303], [2.93, -5.761, 8.303], [0.0, -5.761, 8.303], [5.86, -2.881, 8.303], [2.93, -2.881, 8.303], [0.0, -2.881, 8.303], [0.0, -0.001, 8.303], [4.395, -7.2, 9.175], [1.465, -7.2, 9.175], [-1.465, -7.2, 9.175], [4.395, -4.32, 9.175], [1.465, -4.32, 9.175], [-1.465, -4.32, 9.175], [4.395, -1.44, 9.175], [1.465, -1.44, 9.175], [7.325, -4.32, 9.175], [4.395, -10.08, 9.175], [4.395, -8.64, 10.859], [1.466, -8.641, 10.859], [-1.464, -8.642, 10.856], [4.394, -5.762, 10.858], [1.465, -5.762, 10.859], [-1.465, -5.761, 10.858], [4.395, -2.881, 10.851], [1.464, -2.881, 10.853], [7.324, -5.761, 10.856], [7.326, -2.881, 10.853], [5.858, -7.203, 11.706], [2.929, -7.202, 11.716], [0.001, -7.201, 11.707], [5.859, -4.322, 11.698], [2.927, -4.324, 11.692], [-0.002, -4.324, 11.696], [2.933, -10.079, 11.694], [2.93, -1.441, 11.699], [0.0, -1.441, 11.706], [5.861, -10.079, 11.697], [5.856, -8.644, 13.417], [2.924, -8.647, 13.425], [-0.005, -8.646, 13.419], [5.864, -5.761, 13.417], [2.934, -5.76, 13.424], [0.001, -5.764, 13.417], [5.861, -2.88, 13.399], [2.928, -2.886, 13.399], [-0.001, -2.887, 13.412], [0.0, 0.002, 13.413], [4.401, -7.192, 14.115], [1.456, -7.215, 14.122], [-1.47, -7.216, 14.069], [4.37, -4.307, 14.053], [1.45, -4.311, 14.044], [-1.462, -4.312, 14.063], [4.418, -1.461, 14.058], [1.478, -1.451, 14.104], [7.313, -4.316, 14.103], [4.407, -10.096, 14.053], [4.62, -10.583, 15.973], [5.853, -12.966, 15.967], [8.307, -13.101, 15.954], [2.042, -10.406, 15.962], [4.502, -15.197, 15.955], [7.097, -15.365, 15.956], [9.675, -15.556, 15.953], [3.402, -12.842, 15.948], [3.11, -17.19, 16.239], [5.653, -17.366, 16.238], [8.183, -17.591, 16.156], [1.915, -14.999, 15.991], [7.206, -10.741, 15.972], [6.849, -19.588, 16.005], [0.572, -16.989, 16.167], [3.45, -9.86, 18.062], [4.656, -12.137, 18.013], [7.174, -12.321, 18.021], [9.698, -12.514, 18.015], [3.288, -14.261, 17.99], [5.841, -14.451, 17.978], [8.399, -14.63, 17.973], [2.141, -11.945, 17.986], [1.9, -16.351, 18.138], [4.45, -16.53, 18.145], [7.011, -16.72, 18.123], [0.767, -14.051, 18.058], [3.072, -18.707, 18.085], [5.62, -18.891, 18.092], [8.15, -19.06, 18.119], [2.28, -9.002, 20.096], [3.452, -11.306, 20.096], [5.992, -11.498, 20.096], [8.531, -11.69, 20.096], [2.085, -13.418, 20.096], [4.624, -13.61, 20.096], [7.164, -13.802, 20.096], [9.703, -13.994, 20.096], [0.718, -15.53, 20.096], [3.257, -15.722, 20.096], [5.796, -15.914, 20.096], [8.336, -16.106, 20.096], [1.89, -17.834, 20.096], [4.429, -18.026, 20.096], [6.968, -18.218, 20.096], [4.755, -10.666, 22.152], [5.926, -12.97, 22.152], [8.466, -13.162, 22.152], [2.215, -10.474, 22.152], [4.559, -15.082, 22.152], [7.098, -15.274, 22.152], [9.638, -15.466, 22.152], [3.387, -12.778, 22.152], [3.192, -17.194, 22.152], [5.731, -17.386, 22.152], [8.27, -17.578, 22.152], [2.02, -14.89, 22.152], [7.294, -10.858, 22.152], [6.903, -19.69, 22.152], [0.653, -17.002, 22.152]]}, "run_times": ["search of a film's placings with PET-MAD (140 atoms): 139 s on 16 vCPUs (AMD EPYC).", "r²SCAN+rVV10 relaxation of a slab, 5 runs (60 to 140 atoms): 38 to 291 s each on 16 vCPUs (AMD EPYC)."]}